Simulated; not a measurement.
{"material": "amorphous SiO₂/largely crystalline HfO₂ with an oxide layer of 75% Ti and 25% Dy", "family": "dipole layers between amorphous silica and largely crystalline hafnia", "design": {"dopant": "Dy", "codopant": "Ti", "share": 75}, "added_cations_1e14_per_cm2": {"Dy": 1.81, "Ti": 5.44}, "method": "Learned potentials made this structure. NEP89 quenched the two films, and PET-MAD relaxed them, and then, with every mass set to 25 u, melted the middle of the stack at 5000 K, held it at 3200 K for 4.5 ps, cooled it to 1400 K in 9 ps and then to 100 K, and relaxed it. r²SCAN in our DFT code at 500 eV (PAW, Γ point, dipole correction) then relaxed it for up to 12 steps, towards 0.12 eV/Å. Atoms tagged 0 stayed where the potentials put them, and those tagged 2 moved as one body. The undoped stacks' and crystalline oxides' values were calculated beforehand in our DFT code, with the same PAW files. A threshold shift is the vacuum step of a blank, which is the same stack with a layer of HfO₂, less this stack's. The learned potential is poor for open 4f shells, so it melted Y in place of Dy, and only the DFT relaxation tells the two apart. There Dy is trivalent, with its 4f electrons held in the core, so their levels are left out of the gap.", "check_against_measurements": "This method missed its check: for six elements, differences between mean shifts were 0.32 V off, where 0.25 was allowed and predicting no change gives 0.44. That supports a large change's direction, and not its size. The other quantities are unchecked. Measured with Dy alone, in other stacks: about −0.25 V from a 1 nm cap, of which an unknown share reached the interface (Van Elshocht et al., Journal of Vacuum Science and Technology B 27, 209, 2009). Measured with Ti alone, in other stacks: about +0.25 V for 1 nm of its oxide (Maeng et al., Applied Physics Letters 96, 082905, 2010).", "limits": "There is no silicon channel, gate metal or fixed charge, and the layer was put at the interface by hand. The potentials have no explicit long-range electrostatics. PET-MAD's energies favour large dipoles more than r²SCAN's do, so it probably exaggerates differences between layers. The slab's free faces can set its gap. The melt's height is fixed by an assumed volume for each oxide, which the added thickness mostly repeats.", "note": "This is one small glass. Its step scatters from glass to glass by 0.6 to 1.2 V, depending on the layer, so only the mean of many is a prediction. A state's shares are as our DFT code divides it among the atoms, and another division would give other shares.", "caution": "Some of these results are doubtful; see the notes after them.", "zero_of_the_shifts": "The blank only adds HfO₂ to HfO₂, which should shift nothing, yet its vacuum step lies 0.26 ± 0.05 V from that of the stack with no layer, for an unknown cause. So the zero of these shifts is unsure by about that much, and those from the blank were mostly more negative than the measured ones. This layer's mean shift is negative from the blank and positive from the stack with no layer, so the calculation doesn't show which way it moves a threshold.", "threshold_shift_of_all_cells_V": {"mean": -0.011, "standard_error": 0.064, "cells": 127, "mean_from_the_stack_with_no_layer": 0.257}, "r2SCAN": {"vacuum_step_hafnia_less_silica_eV": -1.675, "slab_gap_eV": 3.258, "highest_filled_state_shares": {"O": 0.95, "Si": 0.0, "Hf": 0.03, "Ti": 0.01, "Dy": 0.0}, "lowest_empty_state_shares": {"O": 0.23, "Si": 0.01, "Hf": 0.07, "Ti": 0.7, "Dy": 0.0}, "threshold_shift_V": 0.292, "largest_force_left_eV_per_angstrom": 0.1, "dopants": {"Dy": {"effective_coordination_number": 4.94, "oxygen_bond_angstrom": 2.259, "share_of_its_oxygens_on_Si": 0.45, "share_of_its_oxygens_on_Hf": 0.45}, "Ti": {"effective_coordination_number": 4.23, "oxygen_bond_angstrom": 1.874, "share_of_its_oxygens_on_Si": 0.43, "share_of_its_oxygens_on_Hf": 0.43}}, "Si_O_Si_bridges": 41, "oxygens_on_one_Si": 14, "O_O_bonds": 0}, "structure_from_the_learned_potentials": {"cell_angstrom": [10.5, 10.5, 29.0], "elements": "O O O O O O O O Si O Si O O O Si O Si O O Si O Si O O Si Si Si O O O Si O O O Si O Si O O O Si O O O O O O O O Si Si Si Si O Si O O O O Si O O Si O Si O Si O O O Si Si Hf O O Hf Hf O O O O Hf O O O O O Hf O Hf O O O O Hf O O Hf O Hf O Hf O O O O O O Hf O O O O Hf Hf Hf O Hf O O Hf O O O Hf O Hf O O O Hf Hf O O Hf O Hf O O O Hf O Hf O O Ti O O Ti Ti O O O Ti Ti O Ti O O Dy O Dy O O O O O", "tags": "00101010110110110010100000011110010101010110100010100010111100111010101121212222121221211112112121121212221122221211212211212212212211211112121111111111111111111111111", "positions_angstrom": [[5.346, 7.885, 5.619], [6.791, 5.822, 6.02], [6.964, 1.587, 14.497], [0.037, 2.566, 6.835], [8.412, 6.995, 14.939], [3.437, 4.273, 8.254], [10.08, 5.989, 16.814], [1.665, 0.792, 5.867], [5.627, 9.252, 10.88], [7.729, 2.116, 10.376], [1.586, 2.216, 6.629], [7.49, 4.745, 10.242], [10.301, 8.166, 10.832], [2.336, 8.826, 7.366], [7.527, 0.636, 9.708], [1.627, 3.545, 9.913], [7.77, 0.373, 6.468], [4.191, 5.452, 5.996], [8.964, 3.436, 14.879], [1.474, 7.513, 7.842], [4.775, 1.456, 12.638], [8.383, 5.905, 6.289], [7.542, 0.557, 8.064], [5.347, 9.317, 7.816], [9.937, 8.491, 6.079], [5.214, 8.133, 8.93], [2.143, 9.734, 6.005], [1.27, 5.834, 11.346], [5.598, 3.597, 11.291], [4.226, 8.714, 10.126], [9.24, 9.175, 11.518], [5.153, 6.782, 8.015], [8.458, 3.424, 8.155], [3.527, 3.829, 12.706], [2.932, 2.97, 9.069], [0.113, 3.771, 12.154], [5.375, 6.476, 6.418], [3.057, 7.581, 14.692], [8.534, 5.994, 7.915], [1.922, 8.024, 12.303], [9.028, 3.075, 6.657], [9.802, 0.295, 15.303], [9.961, 4.904, 9.763], [8.937, 9.77, 6.169], [0.469, 7.105, 14.487], [9.098, 7.178, 5.543], [3.725, 9.862, 5.564], [1.899, 6.135, 7.062], [8.169, 8.263, 12.288], [8.52, 4.809, 9.025], [7.161, 3.43, 11.143], [2.922, 4.879, 6.823], [5.168, 9.394, 6.187], [10.449, 7.977, 7.534], [0.189, 0.136, 13.982], [0.84, 8.941, 5.3], [6.077, 0.196, 10.289], [8.662, 10.163, 10.36], [9.998, 10.102, 12.634], [0.639, 4.464, 10.764], [6.382, 10.398, 5.754], [2.355, 1.893, 8.016], [1.207, 7.393, 10.952], [3.765, 2.304, 10.273], [4.303, 2.765, 11.781], [8.192, 1.866, 5.96], [7.384, 3.142, 14.246], [2.261, 3.598, 6.032], [1.79, 7.413, 9.431], [8.988, 4.465, 5.805], [1.689, 8.014, 13.915], [9.828, 7.185, 15.694], [3.909, 2.372, 23.274], [2.23, 5.538, 18.19], [2.62, 4.125, 23.644], [5.51, 4.291, 17.045], [1.244, 4.124, 22.175], [0.122, 9.374, 21.878], [7.901, 5.867, 21.684], [7.896, 9.369, 21.683], [4.005, 8.119, 19.596], [3.906, 9.372, 23.275], [7.906, 2.458, 17.403], [5.375, 5.873, 21.877], [5.06, 7.622, 23.696], [6.781, 4.074, 20.124], [2.648, 9.372, 21.692], [0.28, 5.709, 19.008], [6.497, 8.148, 9.968], [8.981, 4.129, 16.936], [6.948, 9.491, 14.695], [7.866, 7.621, 23.636], [5.339, 2.715, 18.45], [5.652, 0.386, 17.183], [1.243, 7.625, 22.176], [9.217, 1.359, 19.613], [2.615, 0.622, 23.646], [2.239, 9.26, 19.46], [1.478, 7.334, 20.016], [3.912, 5.872, 23.272], [7.325, 5.257, 17.314], [6.495, 4.124, 22.17], [0.388, 3.66, 17.563], [10.306, 7.625, 23.7], [5.062, 4.123, 23.697], [2.618, 7.625, 23.648], [3.99, 2.803, 16.251], [0.932, 4.094, 20.093], [9.154, 9.372, 23.267], [2.651, 5.876, 21.691], [0.124, 2.374, 21.878], [5.37, 9.374, 21.88], [3.95, 5.234, 16.2], [9.156, 2.373, 23.268], [5.561, 9.39, 18.802], [7.458, 2.264, 19.433], [5.058, 0.624, 23.699], [0.485, 2.175, 19.184], [7.864, 0.625, 23.632], [10.304, 0.623, 23.696], [2.343, 3.981, 16.789], [3.9, 0.2, 19.078], [7.867, 4.126, 23.645], [9.178, 7.074, 19.399], [6.487, 0.624, 22.167], [7.898, 2.381, 21.684], [8.856, 9.034, 19.635], [0.127, 5.875, 21.883], [10.309, 4.122, 23.698], [1.521, 0.684, 20.115], [1.241, 0.624, 22.174], [9.156, 5.871, 23.27], [6.29, 4.087, 15.016], [5.893, 6.713, 13.631], [6.49, 7.624, 22.166], [6.714, 7.804, 19.96], [3.53, 6.1, 19.645], [2.639, 2.521, 18.385], [4.838, 8.471, 17.085], [2.65, 2.37, 21.692], [7.341, 5.866, 19.342], [5.372, 2.374, 21.879], [3.938, 2.39, 19.94], [3.907, 4.231, 20.273], [9.881, 8.59, 16.475], [3.53, 8.951, 16.04], [4.334, 10.133, 14.766], [5.654, 9.275, 12.469], [4.051, 1.242, 17.247], [0.245, 3.29, 13.876], [2.121, 8.682, 17.434], [5.272, 5.717, 18.606], [7.651, 9.548, 18.207], [0.665, 9.917, 16.91], [5.594, 0.198, 13.729], [9.035, 4.551, 19.007], [7.204, 7.872, 13.809], [0.812, 1.607, 13.707], [1.41, 4.081, 14.985], [4.307, 5.39, 14.032], [2.716, 0.245, 16.532], [7.791, 0.272, 16.266], [7.706, 3.462, 12.684], [6.388, 0.667, 20.046], [0.157, 9.387, 18.847], [1.364, 9.551, 14.448], [0.37, 1.036, 17.514]]}, "structure_after_r2SCAN": {"cell_angstrom": [10.5, 10.5, 29.0], "elements": "O O O O O O O O Si O Si O O O Si O Si O O Si O Si O O Si Si Si O O O Si O O O Si O Si O O O Si O O O O O O O O Si Si Si Si O Si O O O O Si O O Si O Si O Si O O O Si Si Hf O O Hf Hf O O O O Hf O O O O O Hf O Hf O O O O Hf O O Hf O Hf O Hf O O O O O O Hf O O O O Hf Hf Hf O Hf O O Hf O O O Hf O Hf O O O Hf Hf O O Hf O Hf O O O Hf O Hf O O Ti O O Ti Ti O O O Ti Ti O Ti O O Dy O Dy O O O O O", "tags": "00101010110110110010100000011110010101010110100010100010111100111010101121212222121221211112112121121212221122221211212211212212212211211112121111111111111111111111111", "positions_angstrom": [[5.346, 7.885, 5.619], [6.791, 5.822, 6.02], [6.974, 1.471, 14.296], [0.037, 2.566, 6.835], [8.391, 6.881, 14.668], [3.437, 4.273, 8.254], [10.061, 5.963, 16.55], [1.665, 0.792, 5.867], [5.567, 9.224, 10.898], [7.594, 2.129, 10.27], [1.586, 2.216, 6.629], [7.413, 4.755, 10.176], [10.167, 7.96, 10.686], [2.336, 8.826, 7.366], [7.498, 0.621, 9.679], [1.63, 3.507, 9.905], [7.77, 0.373, 6.468], [4.191, 5.452, 5.996], [8.976, 3.273, 14.679], [1.474, 7.513, 7.842], [4.744, 1.415, 12.596], [8.383, 5.905, 6.289], [7.542, 0.557, 8.064], [5.347, 9.317, 7.816], [9.937, 8.491, 6.079], [5.214, 8.133, 8.93], [2.143, 9.734, 6.005], [1.233, 5.764, 11.346], [5.556, 3.654, 11.432], [4.194, 8.719, 10.092], [9.303, 9.172, 11.326], [5.153, 6.782, 8.015], [8.458, 3.424, 8.155], [3.365, 3.737, 12.595], [2.932, 2.97, 9.069], [0.048, 3.613, 12.042], [5.375, 6.476, 6.418], [3.102, 7.478, 14.4], [8.534, 5.994, 7.915], [1.889, 8.027, 12.102], [9.028, 3.075, 6.657], [9.716, 0.249, 14.727], [9.946, 4.882, 9.763], [8.937, 9.77, 6.169], [0.471, 7.02, 14.239], [9.098, 7.178, 5.543], [3.725, 9.862, 5.564], [1.899, 6.135, 7.062], [8.17, 8.524, 12.251], [8.52, 4.809, 9.025], [7.091, 3.436, 11.063], [2.922, 4.879, 6.823], [5.168, 9.394, 6.187], [10.449, 7.977, 7.534], [0.343, 0.071, 13.635], [0.84, 8.941, 5.3], [6.097, 0.148, 10.344], [8.71, 10.188, 10.218], [10.348, 10.058, 12.205], [0.62, 4.399, 10.743], [6.382, 10.398, 5.754], [2.355, 1.893, 8.016], [1.128, 7.297, 10.86], [3.835, 2.29, 10.209], [4.257, 2.719, 11.747], [8.192, 1.866, 5.96], [7.417, 3.021, 14.041], [2.261, 3.598, 6.032], [1.806, 7.339, 9.402], [8.988, 4.465, 5.805], [1.702, 7.917, 13.697], [9.803, 7.122, 15.404], [3.827, 2.221, 22.88], [2.211, 5.38, 17.853], [2.538, 3.974, 23.25], [5.532, 4.118, 16.77], [1.162, 3.973, 21.78], [0.04, 9.224, 21.483], [7.819, 5.716, 21.289], [7.814, 9.218, 21.288], [3.978, 7.967, 19.256], [3.824, 9.221, 22.88], [7.773, 2.474, 17.081], [5.293, 5.722, 21.482], [4.978, 7.471, 23.301], [6.737, 3.934, 19.721], [2.566, 9.222, 21.297], [0.265, 5.633, 18.681], [6.462, 8.122, 10.007], [8.948, 4.101, 16.628], [6.821, 9.403, 14.643], [7.784, 7.47, 23.241], [5.225, 2.512, 18.125], [5.819, 0.303, 16.976], [1.161, 7.474, 21.782], [9.12, 1.188, 19.22], [2.533, 0.472, 23.251], [2.274, 9.134, 19.047], [1.428, 7.216, 19.645], [3.83, 5.721, 22.878], [7.294, 5.219, 16.982], [6.413, 3.973, 21.775], [0.332, 3.546, 17.194], [10.224, 7.474, 23.305], [4.98, 3.972, 23.302], [2.536, 7.474, 23.253], [3.998, 2.619, 15.917], [0.862, 3.932, 19.713], [9.072, 9.221, 22.872], [2.569, 5.725, 21.296], [0.042, 2.224, 21.484], [5.288, 9.224, 21.485], [3.98, 5.048, 15.886], [9.074, 2.222, 22.873], [5.596, 9.246, 18.502], [7.334, 2.101, 19.066], [4.976, 0.473, 23.304], [0.38, 2.053, 18.762], [7.782, 0.474, 23.237], [10.222, 0.472, 23.301], [2.34, 3.848, 16.466], [3.924, 0.046, 18.725], [7.785, 3.975, 23.25], [9.167, 7.006, 19.105], [6.405, 0.473, 21.772], [7.816, 2.23, 21.289], [8.904, 8.958, 19.315], [0.045, 5.724, 21.488], [10.227, 3.971, 23.303], [1.502, 0.602, 19.697], [1.159, 0.473, 21.78], [9.074, 5.72, 22.875], [6.3, 3.981, 14.74], [5.925, 6.676, 13.323], [6.408, 7.473, 21.771], [6.633, 7.644, 19.613], [3.518, 5.933, 19.293], [2.492, 2.37, 17.959], [4.802, 8.39, 16.789], [2.568, 2.219, 21.298], [7.322, 5.758, 19.004], [5.29, 2.224, 21.484], [3.719, 2.194, 19.511], [3.831, 4.046, 19.892], [9.808, 8.586, 16.083], [3.412, 8.786, 15.838], [4.262, 10.391, 14.944], [5.483, 9.25, 12.49], [4.145, 1.006, 16.774], [0.264, 3.074, 13.72], [2.065, 8.324, 17.076], [5.236, 5.556, 18.272], [7.691, 9.349, 17.885], [0.634, 9.83, 16.599], [5.542, 0.183, 13.728], [9.021, 4.5, 18.674], [7.174, 7.866, 13.652], [1.11, 1.493, 13.505], [1.353, 4.036, 14.719], [4.392, 5.285, 13.758], [2.5, 0.028, 16.546], [7.954, 0.181, 16.045], [7.786, 3.382, 12.52], [6.374, 0.453, 19.696], [0.191, 9.298, 18.469], [1.413, 9.446, 14.282], [0.023, 0.925, 17.053]]}, "notes_on_the_results": {"known_limit": "Where our DFT code holds a lanthanide's 4f shell in the core, it uses pslibrary's PAW files with an added f projector. That projector was set by agreement with VASP, so a repeat in VASP isn't wholly independent. "}, "run_times": ["melt and quench of 2 cells with the learned potential PET-MAD, 64 runs (167 atoms): 2,048 to 5,146 s each on 4 vCPUs (AMD EPYC, Intel Xeon).", "r²SCAN relaxation in our DFT code, 127 runs (167 atoms): 100 to 1,174 s each on 16 vCPUs (AMD EPYC, Intel Xeon).", "HSE06 single point in our DFT code, 4 runs (167 atoms): 507 to 1,115 s each on 16 vCPUs (AMD EPYC, Intel Xeon)."]}